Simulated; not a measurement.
{"formula": "Pb3(B3O7)(NO3)", "space_group": "Pnma", "property": "an insulator's quasiparticle gap, with spin–orbit coupling", "method": {"name": "G₀W₀ with spin–orbit coupling, starting from the crystal as relaxed in r²SCAN", "program": "dft", "run_in": "G₀W₀ with spin–orbit coupling", "as_run": ["G₀W₀ from r²SCAN, by the DFT code, on the structure that r²SCAN relaxed in the DFT code, with the screening's full dependence on frequency and without phonons. Each band edge is then moved as spin–orbit coupling moves it in r²SCAN."], "by_quantity": ["band gap, least direct gap: G₀W₀ from r²SCAN, plus r²SCAN's shift by spin–orbit coupling"], "in_general": "One step of many-body perturbation theory corrects the band edges, usually r²SCAN's. With elements beyond Ni, each then moves as spin–orbit coupling moves it in r²SCAN. Excitons and phonons are left out. On 23 heavy-atom crystals it missed measured gaps by 0.2 eV on average and 0.9 at worst, mostly too wide. Beyond those, CsF's was 0.8 too narrow. Copper's filled d levels make gaps about 1 eV too narrow, probably partly because our basis is incomplete. The DFT code calculates the quasiparticle levels, and r²SCAN's with and without the coupling. Our own scripts extrapolate the first in plane waves and k-points, interpolate them onto the crystal's denser bands, and add the coupling's effect.", "caveats": ["No parameter was fitted to measurement, but r²SCAN is G₀W₀'s usual start here because it came nearest to measured gaps in tests, which may have included this crystal."]}, "notes": ["G₀W₀ from r²SCAN, by the DFT code, on the structure that r²SCAN relaxed in the DFT code, with the screening's full dependence on frequency and without phonons. Each band edge is then moved as spin–orbit coupling moves it in r²SCAN."], "values": {"band_gap_by_G₀W₀_plus_r²SCAN's_shift_by_spin–orbit_coupling_in_eV": 5.71, "least_direct_gap_by_G₀W₀_plus_r²SCAN's_shift_by_spin–orbit_coupling_in_eV": 5.71, "excess_of_the_least_direct_gap_over_the_band_gap_by_G₀W₀_plus_r²SCAN's_shift_by_spin–orbit_coupling_in_eV": 0}, "structure": {"cell": {"a": 10.392, "b": 7.987, "c": 11.162}, "sites": [["Pb", "4c", 0.2248, 0.25, 0.0387], ["Pb", "8d", 0.0802, 0.5206, 0.768], ["B", "4c", 0.1581, 0.25, 0.3046], ["B", "8d", 0.1243, 0.0982, 0.4969], ["N", "4c", 0.3863, 0.25, 0.5866], ["O", "4c", 0.0512, 0.25, 0.218], ["O", "4c", 0.1055, 0.25, 0.5559], ["O", "4c", 0.2801, 0.25, 0.2377], ["O", "4c", 0.3712, 0.25, 0.6977], ["O", "8d", 0.1038, 0.6137, 0.0308], ["O", "8d", 0.1216, 0.5448, 0.5628], ["O", "8d", 0.1519, 0.0958, 0.3772]], "relaxed_in": "r²SCAN", "starting_structure": "a measured one from the Crystallography Open Database"}, "notes_on_the_results": {"notes": ["Band gap in G₀W₀, with spin–orbit coupling: 5.71 eV, direct, at Γ. Other k-points, in another valley or along a flat band, lie so near an edge in energy that whether the gap is direct is too close to tell. Taken at face value, the valence band is 0.03 eV lower at the zone-boundary point k = (0.5, 0, 0) than at Γ. Here k is in the reciprocal axes of the conventional cell. Without the coupling the band gap is 5.86 eV. The steps and the error that follow are of that gap.", "In r²SCAN, G₀W₀'s two edge states lie 3.52 eV apart. With bare exact exchange in place of r²SCAN's exchange and correlation they would lie 12.6 eV apart, so screening takes back 6.8 eV. The quasiparticles' weights Z are 0.78 at the top and 0.80 at the bottom.", "Convergence: 8 k-points, with the screening and the empty bands cut off at 100 eV, give an unconverged 5.75 eV. Extrapolating the mesh, from 4 and 8 points, changes that by 0.00 eV. Extrapolating the basis, by runs with harder PAW files and cutoffs of up to 260 eV on a coarser mesh, and by a remainder that is fitted to higher cutoffs in small cells, changes it by +0.11 eV. The numerical error is about ±0.07 eV, mostly from the basis."], "on_the_method": {"caveats": ["The numerical error is about ±0.07 eV, mostly from the basis."], "uncertainty_of_the_calculation": {"band gap": "0.07 eV"}}}, "run_times": {"this_calculation": ["G₀W₀@r²SCAN quasiparticle energies with their ground state, 4 runs (68 atoms): from 93 s (1 k-point, 4,739 bands, 165 eV screening cutoff) to 5.1 min (1 k-point, 9,099 bands, 260 eV screening cutoff) on 60 vCPUs (AMD EPYC), summing to 10 min.", "G₀W₀@r²SCAN quasiparticle energies with their ground state, 2 runs (68 atoms, 1 k-point): 42 s (2,336 bands, 100 eV screening cutoff) and 50 s (2,543 bands, 105 eV screening cutoff) on 16 vCPUs.", "r²SCAN single point with band energies (68 atoms, 12 k-points, bands at 1 k-point): 16 s on 16 vCPUs (Intel Xeon).", "r²SCAN+SOC single point with band energies (68 atoms, 12 k-points, with a search for the band edges over many further k-points): 75 s on 16 vCPUs (AMD EPYC).", "Together these used 11 vCPU-hours."]}}